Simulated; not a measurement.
{"formula": "SrHfN2", "space_group": "P4/nmm", "property": "band gap under pressure", "method": {"name": "r²SCAN, from cells of slightly less and more volume with the shape and atoms relaxed, at 0 K", "program": "dft", "known_error": "In our tests of r²SCAN on nine mostly stiff crystals without moments, the gap's dE/d ln V was on average 1.0 eV from the measured one and its dE/dP 7 meV per GPa, though a soft crystal's error per GPa can be many times that."}, "notes": ["The slopes leave out spin–orbit coupling, which can change them.", "The remaining notes are on the crystal's structure and ground state.", "The gap in r²SCAN is typically 20 to 30% too narrow, by our tests."], "values": {"gap_slope_with_pressure_meV_per_GPa": -9.3, "gap_slope_with_log_volume_eV": 1.12, "least_direct_gap_slope_with_log_volume_eV": 1.12, "hydrostatic_bulk_modulus_GPa": 121}, "structure": {"origin_choice": 2, "cell": {"a": 4.027, "c": 8.218}, "sites": [["Sr", "2c", 0.25, 0.25, 0.3574], ["Hf", "2c", 0.25, 0.25, 0.9072], ["N", "2a", 0.75, 0.25, 0], ["N", "2c", 0.25, 0.25, 0.6651]], "relaxed_in": "r²SCAN", "starting_structure": "a calculated one from the Open Quantum Materials Database"}, "ground_state": {"method": "r²SCAN", "program": "dft", "energy_above_hull_meV_per_atom": 0, "band_gap_eV": 1.97, "band_gap_with_spin_orbit_eV": 1.9, "magnetic_order": "none"}, "notes_on_the_results": {"notes": ["With 2% less and more volume (steps of 0.02 in ln V), and the shape and atoms relaxed, the pressure changes by +2.52 and −2.33 GPa, which is a bulk modulus of 121 GPa. Each 1% of volume changes a by 0.29% and c by 0.42%.", "The r²SCAN gap changes by −23 meV when squeezed and by +22 meV when stretched, so dE/d ln V is 1.12 eV and dE/dP is −9.3 meV per GPa.", "The gap stays direct, so the least direct gap has nearly the same slope."]}, "run_times": {"this_property": ["r²SCAN relaxation in a fixed cell, 5 runs (8 atoms, 294 k-points): from 16 s (1 step) to 39 s (5 steps) on 4 vCPUs (Intel Xeon), summing to 2.3 min.", "r²SCAN single point with band energies, 3 runs (8 atoms, 64 k-points): from 10 s (bands at 24 k-points) to 13 s (bands at 42 k-points) on 4 vCPUs (Intel Xeon), summing to 34 s.", "Together these used 11 vCPU-minutes."]}}